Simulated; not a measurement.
{"material": "Pd₂Al₃ with Ni on 2 of 8 Pd sites", "family": "alloyed compounds of solder joints and wire bonds", "design": {"compound": "Pd2Al3", "pad_additive": "Ni", "pad_percent": 30, "solder_additive": "none", "solder_percent": 20}, "formula": "Pd3NiAl6", "started_from": "a structure of the plain compound from a list of calculated crystals, which a learned potential may have relaxed", "space_group_of_that_start": "P-3m1", "method": "r²SCAN, at 0 K, with the cell and atoms relaxed and without spin–orbit coupling", "check_against_measurements": {"summary": "For plain compounds the change of volume passed its check against diffraction, where differences between two missed by 1.6 percentage points (root mean square, 106 crystals), or 2.1 for those of Fe and Co (19). So did an additive's effect on it in alloys without Fe or Co, missing by 0.8 in 10 series. The heat was compared with calorimetry on 52 crystals, and on 11 additions, whose effects it missed by 3.7 kJ for each mole of atoms, against a bar of 2.5, and the energy above rivals is unchecked.", "properties": {"change of volume": {"bar": "missed, with an error in an additive's effect of 1.01 percentage points in alloys with Fe or Co, the only ones that missed, against a bar of 1 and 1.7 for predicting no change", "least_change_taken_as_resolved": "2.2 percentage points"}, "heat of reaction": {"bar": "missed, with an error in a change of 11 kJ for each mole of atoms, against a bar of 8 and 27 for predicting no change", "least_change_taken_as_resolved": "11.1 kJ/mol of atoms"}}}, "warnings": "The compound is in the lowest of the ordered structures that were tried, which isn't always the one that is known, and it may form only when hot or under pressure. Most measured compounds of Cu, Ni, Fe and Co give out more heat than is calculated, so a positive heat needn't mean that one doesn't form. The rivals are the elements and a list of binary compounds, calculated in the same way, with no solid solutions or ternary compounds. Phonons aren't tested.", "volume_change_on_forming_from_the_solid_elements_percent": 1.64, "heat_of_formation_kJ_per_mole_of_atoms": -73.02, "energy_above_its_rivals_kJ_per_mole_of_atoms": 1.05, "rivals_lowest_mixture_by_shares_of_the_atoms": {"Ni2Al3": 0.25, "Pd2Al3": 0.75}, "largest_move_of_an_atom_on_relaxing_angstrom": 0.08, "largest_strain_of_the_cells_shape_percent": 0.2, "passes_the_test_of_stability": true, "test_of_stability": "On relaxing, no atom moves by over 0.6 Å and the cell's shape strains by at most 12%. The crystal also lies at most 5 kJ for each mole of atoms above its rivals, or, if the compound without additives already lies above its own rivals, at most 5 kJ more than that.", "volume_cubic_angstrom_per_atom": 15.323, "density_g_per_cm3": 5.85, "structure_before_relaxing": {"cell_angstrom": [[5.1052, -4.1649, 0.0], [5.1052, 4.1649, 0.0], [-5.1052, 0.0, 7.2137]], "symbols": ["Al", "Al", "Al", "Ni", "Pd", "Al", "Al", "Al", "Pd", "Pd", "Al", "Al", "Al", "Pd", "Pd", "Al", "Al", "Al", "Pd", "Ni"], "fractional_positions": [[0.75, 0.75, 0.0], [0.23963, 0.23963, 0.33333], [0.76037, 0.26037, 0.16667], [0.99555, 0.99555, 0.33333], [0.00445, 0.50445, 0.16667], [0.25, 0.75, 0.5], [0.73963, 0.23963, 0.83333], [0.26037, 0.26037, 0.66667], [0.49555, 0.99555, 0.83333], [0.50445, 0.50445, 0.66667], [0.25, 0.25, 0.0], [0.73963, 0.73963, 0.33333], [0.26037, 0.76037, 0.16667], [0.49555, 0.49555, 0.33333], [0.50445, 0.00445, 0.16667], [0.75, 0.25, 0.5], [0.23963, 0.73963, 0.83333], [0.76037, 0.76037, 0.66667], [0.99555, 0.49555, 0.83333], [0.00445, 0.00445, 0.66667]]}, "structure_after_relaxing": {"cell_angstrom": [[5.0917, -4.171, 0.003], [5.0917, 4.171, 0.003], [-5.0875, 0.0, 7.2119]], "symbols": ["Al", "Al", "Al", "Ni", "Pd", "Al", "Al", "Al", "Pd", "Pd", "Al", "Al", "Al", "Pd", "Pd", "Al", "Al", "Al", "Pd", "Ni"], "fractional_positions": [[0.75729, 0.75729, 0.0064], [0.23274, 0.23274, 0.33419], [0.76636, 0.25552, 0.17173], [0.99039, 0.99039, 0.3351], [0.00575, 0.5051, 0.16827], [0.24081, 0.75919, 0.5], [0.74448, 0.23364, 0.82827], [0.25094, 0.25094, 0.65817], [0.4949, 0.99425, 0.83173], [0.50266, 0.50266, 0.66488], [0.24271, 0.24271, -0.0064], [0.74906, 0.74906, 0.34183], [0.25552, 0.76636, 0.17173], [0.49734, 0.49734, 0.33512], [0.5051, 0.00575, 0.16827], [0.75919, 0.24081, 0.5], [0.23364, 0.74448, 0.82827], [0.76726, 0.76726, 0.66581], [0.99425, 0.4949, 0.83173], [0.00961, 0.00961, 0.6649]]}, "additives_sites": "One ordered arrangement, the lowest that the learned potential PET-MAD found on relaxing candidates. It also gave the starting volume.", "unused_percentage": "Where the design's additive is \"none\", nothing is added, and the percentage beside it has no effect.", "run_times": ["search of arrangements with the learned potential PET-MAD (20 atoms): 29 s on 16 vCPUs (AMD EPYC).", "r²SCAN relaxation of the cell, 2 runs (20 atoms): 135 to 182 s each on 16 vCPUs (AMD EPYC, Intel Xeon).", "r²SCAN bands in the DFT code (20 atoms): 56 s on 16 vCPUs (Intel Xeon)."]}